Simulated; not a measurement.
{"formula": "NaSr3FeO6", "space_group": "R-3c", "property": "orbital make-up of the electronic states", "method": {"name": "r²SCAN+U (U = 2.5 eV on Fe), with Löwdin's projections of the states", "program": "our DFT code", "known_error": "In our tests on eleven compounds of Cr to Ni, VASP's U, which acts on other orbitals than our DFT code's, gave the d states 1 to 9 points more of the valence edge, in one made the lowest empty state another band's, and moved the d states' centre up by up to 0.4 eV and the anion's p down by up to 0.6 in the five where those were compared, while another choice of orbitals often changes a share by 10 to 60% of itself."}, "notes": ["Our DFT code projects the states on free atoms' orbitals, made orthogonal by Löwdin's method, and our own script averages over energy, so counts and shares are approximate.", "A shell's centre is the mean energy of the middle 80% of its filled states, over all its element's atoms, and its marks are the means around their 10% and 90% points. Its count includes its share of the bonds, so a formally empty shell has one too.", "What a shell has below the lowest energy that is counted, as in the 2s bands of N, O and F, is left out, so its count can be short.", "Energies are from the valence-band top, and states are counted down to −12 eV. A shell may have gaps between its marks, so its centre is a mean and needn't be a level. Weight in a distant band can pull a mark far out, and the centre too.", "The U lowers the filled states of the shell that it acts on and raises the empty ones, so these figures depend on its size.", "The shares of the highest filled and the lowest empty state are means over any states that are degenerate with them. Those within 0.3 eV can differ, since a flatter band nearby can outweigh that state.", "The rest of the states lies in shells that aren't named, such as most elements' outer s, or in no orbital, as between the atoms. Most metals' empty p shells aren't projected on, so their neighbours' counts and shares take in part of that weight.", "The empty d shell of Sr is projected on for the shares, and not for the counts.", "The d shell of Sr is wide enough to take in part of the neighbours' states, so its weight in the filled states can be too high.", "The remaining notes are on the crystal's structure and ground state.", "In our tests on oxides, the gap in r²SCAN with a U missed measured ones by 0.5 eV on average, and was about as often too wide as too narrow.", "r²SCAN+U can choose the wrong magnetic order, or give one to a crystal that really has none."], "values": {"filled_shells": {"Fe 3d": {"electrons_per_atom": 5.6, "centre_eV": -5.22, "lower_mark_eV": -6.3, "upper_mark_eV": -2.4}, "O 2p": {"electrons_per_atom": 5.1, "centre_eV": -1.63, "lower_mark_eV": -3.6, "upper_mark_eV": -0.3}}, "shares_within_0.3_eV_of_the_valence_band_top_percent": {"O 2p": 95, "Sr 4d": 3, "the rest": 2}, "shares_within_0.3_eV_of_the_conduction_band_bottom_percent": {"O 2p": 60, "Fe 3d": 29, "Sr 4d": 5, "the rest": 6}, "shares_of_the_highest_filled_state_percent": {"O 2p": 97, "Sr 4d": 1, "the rest": 2}, "shares_of_the_lowest_empty_state_percent": {"O 2p": 57, "Fe 3d": 31, "Sr 4d": 6, "the rest": 6}}, "structure": {"cell": {"a": 9.488, "c": 11.412}, "sites": [["Na", "6a", 0, 0, 0.25], ["Sr", "18e", 0.3599, 0, 0.25], ["Fe", "6b", 0, 0, 0], ["O", "36f", 0.0202, 0.1721, 0.4034]], "relaxed_in": "r²SCAN+U (U = 2.5 eV on Fe)", "starting_structure": "a guess, made by putting other elements into another crystal's structure, and relaxing or resizing it with learned potentials"}, "ground_state": {"method": "r²SCAN+U", "program": "our DFT code", "energy_above_hull_meV_per_atom": 0, "magnetic_order": "antiferromagnetic"}, "run_times": {"this_property": ["Our DFT code, r²SCAN+U single point with density of states, 2 runs (22 atoms, 4×4×4 k-mesh, 9×9×9 k-mesh for the density of states, spin-polarised): 2.0 to 2.6 min each on 16 vCPUs (Intel Xeon).", "Of these, the runs added for the analysis of the shells (methods run: r²SCAN+U) used 32 vCPU-minutes.", "Of these, the runs added for the analysis of the band edges (methods run: r²SCAN+U) used 41 vCPU-minutes.", "A calculation may also rest on runs that weren't added for it."]}}